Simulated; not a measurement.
{"formula": "HfAu4Zn3", "space_group": "P4/mmm", "property": "electric field gradients and quadrupole couplings", "method": {"name": "r²SCAN", "program": "dft", "known_error": "These runs use's own PAW data, which differ from the ground state's."}, "notes": ["The gradients are for atoms at rest. Vzz is the tensor's principal value of largest size. A coupling is the size of eQVzz/h, for the isotope's tabulated quadrupole moment Q (Stone, IAEA, INDC(NDS)-0833, 2021). A site's number counts its element's sites in the structure's order.", "Spin–orbit coupling is left out, which can move the gradients at and beside Hf and Au. In our tests it moved some heavy elements' by next to nothing, and Bi's in Bi₂Se₃ by over half."], "caution": "Some of these results are doubtful; see the notes after them.", "values": {"sites": {"Hf": {"Vzz_1e21_V_per_m2": -5.28, "asymmetry": 0.0, "isotope": "177Hf", "quadrupole_coupling_size_MHz": 430, "highest_NQR_line_MHz": 92.1}, "Au": {"Vzz_1e21_V_per_m2": -3.32, "asymmetry": 0.88, "Vzz_axis": "at right angles to c", "isotope": "197Au", "quadrupole_coupling_size_MHz": 43.9, "highest_NQR_line_MHz": 24.6}, "Zn1": {"Vzz_1e21_V_per_m2": -3.02, "asymmetry": 0.0, "isotope": "67Zn", "quadrupole_coupling_size_MHz": 8.91, "highest_NQR_line_MHz": 2.67}, "Zn2": {"Vzz_1e21_V_per_m2": 2.62, "asymmetry": 0.0, "isotope": "67Zn", "quadrupole_coupling_size_MHz": 7.72, "highest_NQR_line_MHz": 2.32}, "Zn3": {"Vzz_1e21_V_per_m2": 1.45, "asymmetry": 0.0, "isotope": "67Zn", "quadrupole_coupling_size_MHz": 4.29, "highest_NQR_line_MHz": 1.29}}}, "structure": {"cell": {"a": 4.482, "c": 6.648}, "sites": [["Hf", "1a", 0, 0, 0], ["Au", "4i", 0, 0.5, 0.2601], ["Zn", "1b", 0, 0, 0.5], ["Zn", "1c", 0.5, 0.5, 0], ["Zn", "1d", 0.5, 0.5, 0.5]], "relaxed_in": "r²SCAN", "starting_structure": "a calculated one from the Alexandria database"}, "ground_state": {"method": "r²SCAN", "program": "dft", "energy_above_hull_meV_per_atom": 51, "magnetic_order": "none"}, "notes_on_the_results": {"notes": ["By Löwdin's projections in the DFT code, Au's d orbitals hold 9.69 electrons, and dxy + dx²−y² − (dxz + dyz)/2 − dz² is +0.04, with z along the axis of Vzz. These counts move charge from anions to cations, so they compare only between sites with like neighbours, and to about 0.03 electron. A positive imbalance makes Vzz more positive, but uneven p orbitals, which aren't counted, often outweigh it.", "The gradient at Au is less sure than the known error says. Those of linear gold(I) were 11 to 38% too small, and those of square-planar gold(III) up to 1.9 mm/s off, most of all where the measured one is near zero.", "At Hf, Zn1, Zn2 and Zn3, a coarser mesh of k-points may change the gradient by up to a quarter, or by 0.04 × 10²¹ V/m² where it is small.", "Where the asymmetry is near 1, Vzz's sign and axis say little."]}, "run_times": {"this_property": ["r²SCAN single point with electric field gradients (8 atoms, 2,916 k-points): 81 s on 4 vCPUs (Intel Xeon).", "r²SCAN single point with electric field gradients on a coarser k-mesh as a check (8 atoms, 1,372 k-points): 43 s on 4 vCPUs (Intel Xeon).", "r²SCAN single point (8 atoms, 640 k-points): 29 s on 4 vCPUs (AMD EPYC).", "Together these used 10 vCPU-minutes."]}}